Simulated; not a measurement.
{"material": "amorphous W₅₀B₄₀N₁₀", "nominal_atomic_percent": {"B": 40.0, "N": 10.0, "W": 50.0}, "how_its_cells_were_made": "The learned potential PET-MAD-S 1.6 cooled 6 melts of about 100 atoms (starting temperature 4100 to 4500 K) at 110 to 120 K/ps, with its pressure corrected to DFT's, to 45% of their starting temperature, and then to 300 K in a few ps. VASP, in r²SCAN at one k-point, without spin, then relaxed each glass's atoms and volume at 0 K. Springs keep nitrogen atoms from pairing while a cell is hot, so a real melt might lose that nitrogen as gas. So fast a quench leaves more disorder than a real glass has, and the composition may really crystallise or unmix.", "cells": 6, "density": {"method": "The volume that VASP's r²SCAN gave after the learned potential's quench.", "known_error": "Against 31 measured amorphous metals it was 3% high on average, and its root-mean-square error in a change was 9%.", "g_per_cm3": 14.2}, "resistivity": {"method": "Calculated by the Kubo–Greenwood formula, in r²SCAN without spin, by our plane-wave PAW DFT code, at 500 eV on a shifted 3×3×3 mesh. The formula's delta function is broadened to a half-width of 0.1 eV at 1/e of its height. The cells' conductivities are averaged over the axes and then over the cells. The structure is VASP's relaxed one, with no thermal motion, so the temperature enters only by the Fermi function. Spin–orbit coupling, localisation beyond the cell, and a real sample's impurities, voids and surfaces are left out.", "known_error": "It narrowly missed our bar on 93 measured amorphous metals with under 40% of Mn, Fe and Co. It was about 10% low on average, and the root-mean-square error of the logarithm was 26% (32% among films), against 53% for one constant. By a split made afterwards, the 71 that are based on transition metals give 21% against 28%, with 83% of clearly different pairs in the right order, where our bar is 85%. All ten that measure over 300 µΩ cm came out at 0.4 to 0.7 of that. Only one of the 93 held nitrogen, and none was a boride or phosphide of an early transition metal.", "numerical_tests": "In tests on other cells, a 4×4×4 mesh moved seven resistivities by −2 to +7%. In PBEsol, 200 atoms moved three glasses' by about 1%, and raised a better conductor's by 19%. Our own sum on VASP's matrix elements agreed within 3% in three cells, in r²SCAN and PBEsol.", "cautions": ["Some of these results are doubtful; see the notes after them."], "at_300_k_microohm_cm": 197.0, "its_standard_error_over_the_cells": 6.0, "by_cell_microohm_cm": {"1": 214.0, "2": 181.0, "3": 193.0, "4": 181.0, "5": 211.0, "6": 205.0}, "at_other_broadenings_microohm_cm": {"0.05 eV": 234.0, "0.2 eV": 189.0, "0.4 eV": 180.0}, "notes_on_the_results": {"cautions": ["In cells 1, 3, 4, 5 and 6, the program found no broadening at which the conductivity is level at 300 K.", "Among the checked alloys that were calculated at 100 to 200 µΩ cm, one constant did as well as this method (22%), so a small difference from another such alloy may not be real."]}}, "thermal_conductivity": {"method": "The electrons' part is from the same Kubo–Greenwood sums, in r²SCAN without spin, by our plane-wave PAW DFT code. The vibrations' part is by the harmonic theory of Allen and Feldman, in r²SCAN without spin, by our plane-wave PAW DFT code. That relaxed the atoms of cells 1 and 2 again, and found the force constants by perturbation theory, at 500 eV and Γ with the levels smeared by 0.2 eV. They were interpolated to 4×4×4 wavevectors, and the theory's delta function was given a standard deviation of 0.78 meV. The structure is frozen at every temperature. Anharmonicity and the long free paths of sound waves are left out.", "known_error": "It failed our check on 17 totals from laboratories, with a root-mean-square error of the logarithm of 44%, against 42% for a guess from one resistivity for all. Without one paper's three Fe–Sn films, whose values are indirect, those are 27 and 39%. By a split made afterwards, the seven non-magnetic ones, all bulk glasses of Zr or Pd, give 9 and 15%, but are too few to judge by. The electrons' part has the resistivity's error. In five non-magnetic glasses the vibrations' part was 0.4 to 0.8 of what the measured total leaves after the Wiedemann–Franz law. Only room temperature was compared.", "total_at_300_k_w_per_m_k": 4.23, "electrons_part_at_300_k_w_per_m_k": 3.73, "their_lorenz_number_v2_per_k2": 2.44e-08, "vibrations_part_at_300_k_w_per_m_k": 0.5, "total_by_temperature_w_per_m_k": {"100 K": 1.62, "150 K": 2.3, "200 K": 2.96, "250 K": 3.6, "300 K": 4.23, "400 K": 5.5, "500 K": 6.8, "600 K": 8.13}}, "thermopower": {"method": "The same Kubo–Greenwood sums, in r²SCAN without spin, by our plane-wave PAW DFT code.", "known_error": "It isn't converged in the mesh or the broadening, and halving or doubling that flipped its sign in about a third of 270 alloys. In three papers' nine glasses, eight of them based on Ca or Ga, its sign was right, and its root-mean-square error was 4 µV/K, against 6 for guessing zero. It didn't follow their changes with composition.", "at_300_k_microvolt_per_k": -5.2, "its_standard_error_over_the_cells": 4.0, "at_other_broadenings_microvolt_per_k": {"0.05 eV": -8.0, "0.2 eV": -2.2}}, "density_of_states": {"method": "Our sums over the same levels, in r²SCAN without spin, by our plane-wave PAW DFT code, each broadened by exp(−x²/s²) with s = 0.15 eV, and counting both spins.", "known_error": "It wasn't checked against measurements. A measured Sommerfeld coefficient is larger than the bare one, by the electrons' coupling to vibrations and spins.", "at_the_fermi_level_per_ev_and_atom": 0.35, "bare_sommerfeld_coefficient_mj_per_k2_and_mole_of_atoms": 0.84, "by_depth_below_the_fermi_level_per_ev_and_atom": {"0.5 eV": 0.38, "1 eV": 0.42, "1.5 eV": 0.46, "2 eV": 0.51, "2.5 eV": 0.58, "3 eV": 0.6, "3.5 eV": 0.62, "4 eV": 0.61, "4.5 eV": 0.58, "5 eV": 0.53, "5.5 eV": 0.45, "6 eV": 0.41, "6.5 eV": 0.39, "7 eV": 0.37, "7.5 eV": 0.32, "8 eV": 0.28}}, "thermodynamics": {"method": "Our harmonic sums over the modes of cells 1 and 2, in r²SCAN without spin, by our plane-wave PAW DFT code, at constant volume and with no part for electrons or spins.", "known_error": "They weren't checked against measurements. They leave out anharmonicity, expansion, the glass transition and the configurational entropy.", "heat_capacity_j_per_g_k": {"100 K": 0.0986, "150 K": 0.133, "200 K": 0.159, "250 K": 0.179, "300 K": 0.195, "400 K": 0.216, "500 K": 0.228, "600 K": 0.235}, "vibrational_entropy_at_300_k_j_per_k_and_mole_of_atoms": 22.6, "zero_point_energy_mev_per_atom": 65.8}, "run_times": ["r²SCAN ground state and Kubo–Greenwood sums in our DFT code, 6 runs (100 atoms): 93 to 104 s each on 16 vCPUs (AMD EPYC).", "r²SCAN relaxation, perturbation theory and Allen–Feldman sums in our DFT code, 2 runs (100 atoms): 348 to 363 s each on 16 vCPUs (AMD EPYC)."]}